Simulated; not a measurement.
{"formula": "BaAgIrF6", "space_group": "P312", "property": "second-order optical susceptibility", "method": {"name": "r²SCAN perturbation theory to third order, for the electrons at low frequency with the ions held", "program": "The DFT code, with our own scripts for the figures over directions", "known_error": "In our tests on 17 crystals with gaps over 1.5 eV in r²SCAN, a main entry was typically 15% from the one measured with infrared light and at worst 3 times it, in NaNO₂, and small entries were far rougher."}, "notes": ["The response has local fields but no excitons, and keeps r²SCAN's own gap, which is about 2.3 eV on its k-mesh, though a mesh can miss the band edges.", "d is half of χ⁽²⁾, in Voigt's notation with x along a and z along c. Symmetry, and Kleinman's at low frequency, gives the entries that aren't listed, and all change sign in the inverted crystal.", "A powder's d is Kurtz and Perry's root mean square over orientations, which ignores phase matching. The largest d is a size, without its sign.", "Miller's ratio is the powder's d over the cube of the mean linear susceptibility.", "A direction in square brackets is a lattice vector's.", "The values leave out spin–orbit coupling.", "The remaining notes are on the crystal's structure and ground state.", "r²SCAN puts Cu's and Ag's filled d levels too high, so such a compound's gap is typically 1 to 2 eV too narrow, and can close.", "With spin–orbit coupling a gap in r²SCAN is usually too narrow, so it needn't be nearer the real one than the gap without."], "caution": "Some of these results are doubtful; see the notes after them.", "structure": {"cell": {"a": 5.931, "c": 5.243}, "sites": [["Ag", "1a", 0, 0, 0], ["Ba", "1d", "1/3", "2/3", 0.5], ["Ir", "1e", "2/3", "1/3", 0], ["F", "6l", 0.3855, 0.0511, 0.785]], "relaxed_in": "r²SCAN", "starting_structure": "a calculated one from the Alexandria database"}, "values": {"powder_d_pm_per_V": 0.18, "largest_d_with_pump_and_harmonic_polarised_alike_pm_per_V": 0.27, "light_polarised_for_that_d": "along [1 −1 0]", "d_pm_per_V": {"d22": -0.27}, "refractive_indices_for_light_polarised": {"across c": 1.604, "along c": 1.536}, "miller_ratio_pm_per_V": 0.055}, "ground_state": {"method": "r²SCAN", "program": "dft", "energy_above_hull_meV_per_atom": 99, "magnetic_order": "none"}, "notes_on_the_results": {"notes": ["A vibration at Γ is imaginary, at 41i cm⁻¹, so in r²SCAN the crystal would distort, unless zero-point motion or heat holds it. The values are for the structure as it stands."]}, "run_times": {"this_property": ["r²SCAN DFPT Raman tensors and χ⁽²⁾ with their ground state (9 atoms, 80 k-points, further k-points of its own for the field's response): 51 s on 16 vCPUs (Intel Xeon)."]}}